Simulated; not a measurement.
{"material": "Al(001) on Al-ended V₂AlC(0001) (211 MAX structure)", "family": "metal films on ceramics with which they would react", "design": {"metal": "Al(001)", "substrate": "V2AlC(0001):Al"}, "interface": "Al(001) on Al-ended V₂AlC(0001) (211 MAX structure)", "metal_structure": "fcc", "model": "A clean film on a clean face, at 0 K. It is strained to a common cell with at least six of its atoms to a layer, and never to a smaller one or a multiple of that, even where the two lattices match, so it usually meets the face at many different sites. The work of adhesion is the work to part them, or twice the metal's surface energy if that is less. The contact angle follows from it by the Young–Dupré equation.", "method": "r²SCAN+rVV10 with PAW at 450 eV, in the DFT code. The learned potential PET-MAD searched for the face's reconstruction and the film's placing, and DFT relaxed the lowest that it found, with the ceramic's lower half held and the film's outer layers rigid. There is no dipole correction. Each material's crystal and surface energy, and an insulator's band edges, were calculated once beforehand, and aren't among this design's timed runs.", "check_against_measurements": {"summary": "This method failed its check. On 45 pairs that would react, changes in the work of adhesion were 1.3 J/m² from those of liquid drops, mostly read at second hand, where 0.45 was allowed and predicting none gives 0.94. Under half of the large changes had the right sign. The drops' works were divided by 0.78, for temperature. A real drop lies on the products of its reaction, while this film lies on the unreacted crystal. The angle was not scored, and the height and any barrier are unchecked.", "properties": {}}, "warnings": ["This face's ending names its highest atoms, or an ionic crystal's highest cation, which needn't make up its whole outer plane."], "work_of_adhesion_J_per_m2": 2.26, "work_to_part_J_per_m2": 2.26, "work_to_part_before_sides_relax_J_per_m2": 2.34, "work_to_part_by_PET_MAD_J_per_m2": 1.93, "given_back_as_sides_relax_J_per_m2": {"film": 0.05, "ceramic": 0.02}, "contact_angle_degrees": 28, "metal_surface_energy_J_per_m2": 1.2, "ceramic_surface_energy_mean_of_both_faces_J_per_m2": 2.72, "first_layer_above_highest_ceramic_atom_angstrom": 2.25, "first_layer_to_nearest_ceramic_atom": {"Al–Al": {"least_angstrom": 2.56, "mean_angstrom": 2.64, "film_atoms": 11, "film_atoms_near_the_least": 11, "near_means_within_angstrom": 0.35}, "Al–V": {"least_angstrom": 4.37, "mean_angstrom": 4.57, "film_atoms": 11, "film_atoms_near_the_least": 10, "near_means_within_angstrom": 0.35}, "Al–C": {"least_angstrom": 5.56, "mean_angstrom": 5.68, "film_atoms": 11, "film_atoms_near_the_least": 11, "near_means_within_angstrom": 0.35}}, "in_the_top_angstrom_of_a_cell_of_the_bare_face": "1 Al", "area_angstrom2": 86.2, "film_principal_strains": [0.0209, -0.0355], "angle_as_laid_between_film_shortest_in_plane_bond_and_face_shortest_repeat_degrees": 13.9, "k_mesh": [3, 3, 1], "crystals": ["V₂AlC is indexed in P63/mmc, with a = 2.880 Å, c = 13.098 Å, as DFT relaxed it. It started from the Materials Project's entry mp-1025497, which PET-MAD relaxed first."], "structure_relaxed_by_PET_MAD": {"cell_angstrom": [[8.64, 0.0, 0.0], [-2.88, 9.977, 0.0], [0.0, 0.0, 30.337]], "elements": ["Al", "Al", "Al", "Al", "Al", "Al", "Al", "Al", "Al", "Al", "Al", "Al", "V", "V", "V", "V", "V", "V", "V", "V", "V", "V", "V", "V", "C", "C", "C", "C", "C", "C", "C", "C", "C", "C", "C", "C", "V", "V", "V", "V", "V", "V", "V", "V", "V", "V", "V", "V", "Al", "Al", "Al", "Al", "Al", "Al", "Al", "Al", "Al", "Al", "Al", "Al", "V", "V", "V", "V", "V", "V", "V", "V", "V", "V", "V", "V", "C", "C", "C", "C", "C", "C", "C", "C", "C", "C", "C", "C", "V", "V", "V", "V", "V", "V", "V", "V", "V", "V", "V", "V", "Al", "Al", "Al", "Al", "Al", "Al", "Al", "Al", "Al", "Al", "Al", "Al", "Al", "Al", "Al", "Al", "Al", "Al", "Al", "Al", "Al", "Al", "Al", "Al", "Al", "Al", "Al", "Al", "Al", "Al", "Al", "Al", "Al", "Al", "Al", "Al", "Al", "Al", "Al", "Al", "Al", "Al", "Al", "Al"], "positions_angstrom": [[-1.478, 5.797, 16.396], [0.025, 3.314, 16.449], [1.396, 5.855, 16.456], [5.722, 8.314, 16.396], [1.443, 0.804, 16.419], [2.89, 3.287, 16.512], [4.268, 5.811, 16.484], [-0.014, 8.317, 16.375], [4.366, 0.804, 16.385], [5.801, 3.273, 16.4], [2.872, 8.389, 16.4], [7.23, 0.854, 16.394], [-0.004, 6.648, 14.297], [1.438, 4.154, 14.322], [2.877, 6.646, 14.308], [-1.443, 9.14, 14.285], [2.876, 1.666, 14.305], [4.313, 4.156, 14.311], [5.749, 6.644, 14.288], [1.446, 9.146, 14.285], [5.767, 1.664, 14.286], [7.202, 4.156, 14.299], [4.329, 9.14, 14.284], [0.004, 1.659, 14.298], [-1.445, 7.476, 13.156], [0.001, 4.984, 13.164], [1.439, 7.478, 13.16], [8.64, -0.001, 13.148], [1.438, 2.495, 13.165], [2.874, 4.985, 13.172], [4.314, 7.477, 13.154], [2.878, 0.002, 13.157], [4.317, 2.496, 13.163], [5.755, 4.982, 13.162], [5.761, -0.002, 13.149], [7.202, 2.494, 13.154], [-1.442, 5.812, 12.03], [0.002, 3.324, 12.032], [1.439, 5.812, 12.036], [5.758, 8.307, 12.023], [1.441, 0.832, 12.028], [2.877, 3.325, 12.038], [4.314, 5.811, 12.033], [-0.001, 8.308, 12.028], [4.316, 0.833, 12.028], [5.756, 3.325, 12.031], [2.878, 8.306, 12.026], [7.2, 0.83, 12.022], [0.0, 6.651, 9.853], [1.44, 4.157, 9.853], [2.88, 6.651, 9.853], [-1.44, 9.145, 9.853], [2.88, 1.663, 9.853], [4.32, 4.157, 9.853], [5.76, 6.651, 9.853], [1.44, 9.145, 9.853], [5.76, 1.663, 9.853], [7.2, 4.157, 9.853], [4.32, 9.145, 9.853], [0.0, 1.663, 9.853], [-1.442, 5.821, 7.694], [-0.002, 3.327, 7.694], [1.438, 5.821, 7.694], [5.758, 8.315, 7.694], [1.438, 0.833, 7.694], [2.878, 3.327, 7.694], [4.318, 5.821, 7.694], [-0.002, 8.315, 7.694], [4.318, 0.833, 7.694], [5.758, 3.327, 7.694], [2.878, 8.315, 7.694], [7.198, 0.833, 7.694], [-1.442, 7.484, 6.545], [-0.002, 4.99, 6.545], [1.438, 7.484, 6.545], [8.638, 0.002, 6.545], [1.438, 2.496, 6.545], [2.878, 4.99, 6.545], [4.318, 7.484, 6.545], [2.878, 0.002, 6.545], [4.318, 2.496, 6.545], [5.758, 4.99, 6.545], [5.758, 0.002, 6.545], [7.198, 2.496, 6.545], [-0.002, 6.653, 5.5], [1.438, 4.159, 5.5], [2.878, 6.653, 5.5], [-1.442, 9.148, 5.5], [2.878, 1.665, 5.5], [4.318, 4.159, 5.5], [5.758, 6.653, 5.5], [1.438, 9.148, 5.5], [5.758, 1.665, 5.5], [7.198, 4.159, 5.5], [4.318, 9.148, 5.5], [-0.002, 1.665, 5.5], [2.784, 16.648, 18.673], [6.361, 9.42, 18.739], [3.594, 10.138, 18.785], [4.402, 12.921, 18.736], [5.372, 15.667, 18.787], [6.128, 18.433, 18.918], [7.04, 12.126, 18.748], [7.916, 14.73, 18.789], [0.091, 17.363, 18.8], [9.663, 11.243, 18.885], [1.855, 13.964, 18.731], [0.985, 15.686, 20.791], [1.762, 18.408, 20.756], [2.018, 9.343, 20.84], [2.791, 12.062, 20.793], [3.582, 14.776, 20.753], [4.356, 17.493, 20.781], [5.392, 11.16, 20.752], [6.186, 13.878, 20.785], [6.996, 16.594, 20.819], [8.006, 10.255, 20.811], [8.806, 12.981, 20.812], [2.663, 16.599, 22.842], [6.329, 9.343, 22.842], [3.711, 10.25, 22.842], [4.496, 12.971, 22.842], [5.282, 15.692, 22.842], [6.067, 18.412, 22.842], [7.114, 12.064, 22.842], [7.9, 14.785, 22.842], [0.045, 17.506, 22.842], [9.732, 11.157, 22.842], [1.878, 13.878, 22.842], [0.962, 15.692, 24.837], [1.747, 18.412, 24.837], [2.009, 9.343, 24.837], [2.794, 12.064, 24.837], [3.58, 14.785, 24.837], [4.365, 17.506, 24.837], [5.412, 11.157, 24.837], [6.198, 13.878, 24.837], [6.983, 16.599, 24.837], [8.03, 10.25, 24.837], [8.816, 12.971, 24.837]]}, "structure_relaxed_by_DFT": {"cell_angstrom": [[8.64, 0.0, 0.0], [-2.88, 9.977, 0.0], [0.0, 0.0, 30.337]], "elements": ["Al", "Al", "Al", "Al", "Al", "Al", "Al", "Al", "Al", "Al", "Al", "Al", "V", "V", "V", "V", "V", "V", "V", "V", "V", "V", "V", "V", "C", "C", "C", "C", "C", "C", "C", "C", "C", "C", "C", "C", "V", "V", "V", "V", "V", "V", "V", "V", "V", "V", "V", "V", "Al", "Al", "Al", "Al", "Al", "Al", "Al", "Al", "Al", "Al", "Al", "Al", "V", "V", "V", "V", "V", "V", "V", "V", "V", "V", "V", "V", "C", "C", "C", "C", "C", "C", "C", "C", "C", "C", "C", "C", "V", "V", "V", "V", "V", "V", "V", "V", "V", "V", "V", "V", "Al", "Al", "Al", "Al", "Al", "Al", "Al", "Al", "Al", "Al", "Al", "Al", "Al", "Al", "Al", "Al", "Al", "Al", "Al", "Al", "Al", "Al", "Al", "Al", "Al", "Al", "Al", "Al", "Al", "Al", "Al", "Al", "Al", "Al", "Al", "Al", "Al", "Al", "Al", "Al", "Al", "Al", "Al", "Al"], "positions_angstrom": [[-1.495, 5.806, 16.336], [0.049, 3.351, 16.401], [1.397, 5.871, 16.397], [5.714, 8.313, 16.338], [1.45, 0.814, 16.36], [2.892, 3.272, 16.457], [4.239, 5.804, 16.437], [-0.025, 8.322, 16.312], [4.383, 0.812, 16.322], [5.806, 3.287, 16.337], [2.879, 8.402, 16.336], [7.265, 0.887, 16.344], [-0.004, 6.657, 14.249], [1.442, 4.162, 14.271], [2.876, 6.656, 14.262], [-1.444, 9.15, 14.237], [2.882, 1.669, 14.257], [4.315, 4.159, 14.265], [5.747, 6.651, 14.243], [1.443, 9.153, 14.239], [5.766, 1.668, 14.24], [7.202, 4.162, 14.251], [4.322, 9.152, 14.238], [0.004, 1.67, 14.248], [-1.445, 7.483, 13.124], [0.004, 4.99, 13.133], [1.439, 7.484, 13.126], [8.64, 0.007, 13.117], [1.443, 2.501, 13.134], [2.878, 4.991, 13.142], [4.314, 7.484, 13.124], [2.88, 0.007, 13.122], [4.32, 2.499, 13.131], [5.756, 4.986, 13.132], [5.761, 0.004, 13.114], [7.204, 2.499, 13.121], [-1.441, 5.818, 12.002], [0.005, 3.33, 12.001], [1.442, 5.818, 12.005], [5.758, 8.314, 11.996], [1.442, 0.839, 11.997], [2.88, 3.33, 12.006], [4.316, 5.817, 12.005], [-0.001, 8.315, 11.998], [4.319, 0.838, 11.995], [5.759, 3.329, 12.0], [2.879, 8.313, 11.996], [7.202, 0.837, 11.991], [0.0, 6.651, 9.853], [1.44, 4.157, 9.853], [2.88, 6.651, 9.853], [-1.44, 9.145, 9.853], [2.88, 1.663, 9.853], [4.32, 4.157, 9.853], [5.76, 6.651, 9.853], [1.44, 9.145, 9.853], [5.76, 1.663, 9.853], [7.2, 4.157, 9.853], [4.32, 9.145, 9.853], [0.0, 1.663, 9.853], [-1.442, 5.821, 7.694], [-0.002, 3.327, 7.694], [1.438, 5.821, 7.694], [5.758, 8.315, 7.694], [1.438, 0.833, 7.694], [2.878, 3.327, 7.694], [4.318, 5.821, 7.694], [-0.002, 8.315, 7.694], [4.318, 0.833, 7.694], [5.758, 3.327, 7.694], [2.878, 8.315, 7.694], [7.198, 0.833, 7.694], [-1.442, 7.484, 6.545], [-0.002, 4.99, 6.545], [1.438, 7.484, 6.545], [8.638, 0.002, 6.545], [1.438, 2.496, 6.545], [2.878, 4.99, 6.545], [4.318, 7.484, 6.545], [2.878, 0.002, 6.545], [4.318, 2.496, 6.545], [5.758, 4.99, 6.545], [5.758, 0.002, 6.545], [7.198, 2.496, 6.545], [-0.002, 6.653, 5.5], [1.438, 4.159, 5.5], [2.878, 6.653, 5.5], [-1.442, 9.148, 5.5], [2.878, 1.665, 5.5], [4.318, 4.159, 5.5], [5.758, 6.653, 5.5], [1.438, 9.148, 5.5], [5.758, 1.665, 5.5], [7.198, 4.159, 5.5], [4.318, 9.148, 5.5], [-0.002, 1.665, 5.5], [2.783, 16.642, 18.608], [6.346, 9.411, 18.675], [3.557, 10.11, 18.697], [4.396, 12.874, 18.665], [5.365, 15.649, 18.71], [6.134, 18.434, 18.836], [7.046, 12.115, 18.693], [7.918, 14.722, 18.711], [0.084, 17.347, 18.717], [9.66, 11.246, 18.806], [1.861, 13.954, 18.663], [0.987, 15.682, 20.71], [1.749, 18.402, 20.685], [2.005, 9.336, 20.769], [2.789, 12.057, 20.72], [3.587, 14.772, 20.679], [4.356, 17.494, 20.708], [5.384, 11.148, 20.684], [6.188, 13.87, 20.704], [6.989, 16.584, 20.735], [8.003, 10.252, 20.732], [8.813, 12.982, 20.734], [2.663, 16.597, 22.718], [6.328, 9.341, 22.718], [3.71, 10.248, 22.718], [4.495, 12.969, 22.718], [5.281, 15.69, 22.718], [6.066, 18.411, 22.718], [7.113, 12.062, 22.718], [7.899, 14.783, 22.718], [0.044, 17.504, 22.718], [9.732, 11.155, 22.718], [1.877, 13.876, 22.718], [0.961, 15.69, 24.712], [1.746, 18.411, 24.712], [2.008, 9.341, 24.712], [2.793, 12.062, 24.712], [3.579, 14.783, 24.712], [4.364, 17.504, 24.712], [5.412, 11.155, 24.712], [6.197, 13.876, 24.712], [6.982, 16.597, 24.712], [8.03, 10.248, 24.712], [8.815, 12.969, 24.712]]}, "notes_on_the_results": {"warnings": ["By PET-MAD's energies of known phases, these two would react, by 0.08 eV an atom. This is their contact before any new phase has grown."]}, "run_times": ["search of a film's placings with PET-MAD (140 atoms): 47 s on 16 vCPUs (AMD EPYC).", "r²SCAN+rVV10 relaxation of a slab, 5 runs (44 to 140 atoms): 16 to 574 s each on 16 vCPUs (AMD EPYC, Intel Xeon)."]}